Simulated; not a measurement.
{"formula": "Ba6BiB3S12", "space_group": "P2_1/c", "property": "the band gap in LAK, TASK, mTASK or HLE17, semilocal stand-ins for a hybrid", "method": {"name": "a meta-GGA made for gaps, starting from the crystal as relaxed in r²SCAN+rVV10", "program": "VASP 6.6.1", "settings": {"functional": "LAK"}, "in_general": "Each meta-GGA is self-consistent on the ground state's structure and magnetic order, without spin–orbit coupling. Against measured gaps, our mean signed errors for s–p semiconductors and for insulators over 4.5 eV were: TASK +0.1 and −0.5 eV, mTASK +0.4 and +0.5, LAK −0.2 and −2.4, HLE17 −0.3 and −1.7, and r²SCAN −0.6 and −2.5. All were low for oxides with empty d shells, and TASK averaged −0.7 in oxides and fluorides. VASP gives the levels, and our own scripts find the band edges. Any check in GPAW calls Libxc through a wrapper of our own for LAK and HLE17, and makes some of its PAW files afresh."}, "values": {"band_gap_in_LAK_in_eV": null, "excess_of_the_least_direct_gap_over_the_band_gap_in_LAK_in_eV": null}, "structure": {"cell": {"a": 12.902, "b": 21.126, "c": 8.367, "beta": 101.57}, "sites": [["Ba", "4e", 0.0115, 0.158, 0.3689], ["Ba", "4e", 0.109, 0.6324, 0.6601], ["Ba", "4e", 0.2638, 0.0822, 0.0638], ["Ba", "4e", 0.2694, 0.0125, 0.5518], ["Ba", "4e", 0.3678, 0.638, 0.4065], ["Ba", "4e", 0.4849, 0.6665, 0.9723], ["Bi", "4e", 0.2604, 0.2451, 0.7392], ["B", "4e", 0.0573, 0.0061, 0.7694], ["B", "4e", 0.2365, 0.7203, 0.0293], ["B", "4e", 0.4711, 0.5316, 0.7339], ["S", "4e", 0.0783, 0.0185, 0.2401], ["S", "4e", 0.0931, 0.0853, 0.7101], ["S", "4e", 0.1104, 0.205, 0.0253], ["S", "4e", 0.1335, 0.7379, 0.3938], ["S", "4e", 0.1653, 0.5477, 0.3485], ["S", "4e", 0.2296, 0.6346, 0.0339], ["S", "4e", 0.2631, 0.1533, 0.4225], ["S", "4e", 0.3365, 0.5571, 0.732], ["S", "4e", 0.3462, 0.7401, 0.6617], ["S", "4e", 0.4093, 0.2061, 0.1149], ["S", "4e", 0.4342, 0.0886, 0.8154], ["S", "4e", 0.4943, 0.5493, 0.206]], "relaxed_in": "r²SCAN+rVV10", "starting_structure": "a measured one from the Crystallography Open Database"}, "notes_on_the_results": {"notes": ["Band gap in LAK, by VASP, on the structure that r²SCAN+rVV10 gave: not settled, since VASP was stopped at our time limit for one cycle."]}, "run_times": {"this_calculation": ["VASP, LAK ground state and band-edge search, unfinished (88 atoms, 6 k-points): 5.4 h on 60 vCPUs (AMD EPYC)."]}}